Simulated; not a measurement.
{"formula": "C13H13ClN4O6", "space_group": "P-1", "property": "band gap", "method": {"name": "HSE06, without phonons or spin–orbit coupling, but for the values that name the coupling", "program": "dft", "known_error": ""}, "notes": ["HSE06's band edges were sought on its k-mesh, at points where the ground state's bands lie at or near their edges, and where its own levels pointed to a narrower gap. So a place that symmetry doesn't fix is usually taken from those bands, and is only rough.", "Coordinates of k are in the reciprocal axes of the conventional cell."], "caution": "The crystal's structure or ground state is in some doubt; see the notes after the results.", "structure": {"cell": {"a": 8.291, "b": 8.517, "c": 10.468, "alpha": 76.2, "beta": 89.94, "gamma": 92.05}, "sites": [["C", "2i", 0.0302, 0.291, 0.133], ["C", "2i", 0.0287, 0.6679, 0.5559], ["C", "2i", 0.1226, 0.8532, 0.6814], ["C", "2i", 0.1619, 0.0721, 0.2674], ["C", "2i", 0.1709, 0.1193, 0.7474], ["C", "2i", 0.2036, 0.0186, 0.6643], ["C", "2i", 0.213, 0.7176, 0.7728], ["C", "2i", 0.2495, 0.2704, 0.7273], ["C", "2i", 0.2848, 0.2452, 0.0778], ["C", "2i", 0.2936, 0.111, 0.1844], ["C", "2i", 0.3183, 0.0681, 0.5637], ["C", "2i", 0.3607, 0.321, 0.6253], ["C", "2i", 0.3956, 0.2193, 0.5437], ["H", "2i", 0.0067, 0.6727, 0.4529], ["H", "2i", 0.0842, 0.3607, 0.3883], ["H", "2i", 0.118, 0.5775, 0.5936], ["H", "2i", 0.083, 0.0841, 0.8267], ["H", "2i", 0.1392, 0.532, 0.9423], ["H", "2i", 0.1532, 0.9726, 0.3537], ["H", "2i", 0.2218, 0.3486, 0.7914], ["H", "2i", 0.347, -0.0127, 0.5018], ["H", "2i", 0.3863, 0.2825, 0.0106], ["H", "2i", 0.3997, 0.0392, 0.2017], ["H", "2i", 0.4215, 0.439, 0.6101], ["H", "2i", 0.4852, 0.4652, 0.184], ["H", "2i", 0.4829, 0.2572, 0.4641], ["O", "2i", 0.0929, 0.6501, 0.162], ["O", "2i", 0.0914, 0.8271, 0.5581], ["O", "2i", 0.2623, 0.7365, 0.3157], ["O", "2i", 0.3106, 0.4913, 0.256], ["O", "2i", 0.3622, 0.7421, 0.102], ["O", "2i", 0.4087, 0.5573, 0.8493], ["N", "2i", 0.0319, 0.1629, 0.2393], ["N", "2i", 0.1129, 0.6393, 0.8754], ["N", "2i", 0.1548, 0.3351, 0.0518], ["N", "2i", 0.3581, 0.686, 0.7517], ["Cl", "2i", 0.2568, 0.6578, 0.2081]], "relaxed_in": "r²SCAN+rVV10", "starting_structure": "a measured one from the Crystallography Open Database"}, "values": {"band_gap_eV": 3.39, "gap_type": "indirect, but nearly direct", "valence_top_at": "zone-boundary point k = (0, 0.5, 0)", "conduction_bottom_at": "zone-boundary point k = (0.5, 0, 0.5)", "least_direct_gap_eV": 3.42, "least_direct_gap_at": "near k = (0.41, 0.46, 0.53)", "band_gap_with_spin_orbit_eV": 3.39}, "ground_state": {"method": "r²SCAN+rVV10", "program": "dft", "energy_above_hull_meV_per_atom": 518, "band_gap_eV": 2.48, "magnetic_order": "none"}, "notes_on_the_results": {"notes": ["Spin–orbit coupling doesn't change the gap in r²SCAN on this structure, and so is taken not to change HSE06's.", "The remaining notes are on the crystal's structure and ground state.", "The crystal's relaxation moved far from the starting structure.", "Its volume ends 6% smaller and its cell's c ends 10% shorter than in the measured structure from which it began. The calculation leaves out thermal and zero-point expansion."]}, "run_times": {"this_property": ["HSE06 single point with band energies (74 atoms, 12 k-points, bands at 8 k-points): 54 s on 32 vCPUs (Intel Xeon).", "r²SCAN single point, 2 runs (74 atoms): 17 s (18 k-points) and 61 s (72 k-points) on 16 vCPUs (Intel Xeon).", "r²SCAN single point with band energies, 3 runs (74 atoms, 18 k-points): from 32 s (bands at 52 k-points) to 50 s (bands at 82 k-points) on 16 vCPUs (Intel Xeon), summing to 2.0 min.", "r²SCAN+SOC single point with band energies (74 atoms, 18 k-points, with a search for the band edges over many further k-points): 52 s on 16 vCPUs (Intel Xeon).", "Together these used 95 vCPU-minutes.", "Of these, the runs added for a study of the band edges with spin–orbit coupling (methods run: r²SCAN, r²SCAN+SOC) used 66 vCPU-minutes.", "A calculation may also rest on runs that weren't added for it."]}}